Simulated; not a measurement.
{"formula": "Na2CoP2O7", "space_group": "P4_2/mnm", "property": "electric field gradients and quadrupole couplings", "method": {"name": "r²SCAN+U (U = 2.3 eV on Co)", "program": "dft", "known_error": "In our tests on 74 crystals, none a known magnet or with a U, 83 quadrupole couplings lay typically 10% from the measured ones, but small ones can be far off, and in four salts with nearly degenerate d orbitals Fe's Mössbauer splittings were mostly 1.6 to 3 times too large."}, "notes": ["The gradients are for atoms at rest. Vzz is the tensor's principal value of largest size. A coupling is the size of eQVzz/h, for the isotope's tabulated quadrupole moment Q (Stone, IAEA, INDC(NDS)-0833, 2021). A site's number counts its element's sites in the structure's order.", "The gradients are those of the magnetic state, whose order, uneven filling of the orbitals or slight distortion can give a site a gradient or an asymmetry that the structure's symmetry forbids. Where it makes a site's atoms differ, the largest is given. An NQR line leaves out the hyperfine field of that order, which would split it.", "The remaining notes are on the crystal's structure and ground state.", "A real form can lie above another if it is made at high pressure or temperature. DFT can also misrank two forms, as r²SCAN puts rutile above anatase, and hcp Co above bcc.", "In our tests on oxides, the gap in r²SCAN with a U missed measured ones by 0.5 eV on average, and was about as often too wide as too narrow.", "r²SCAN+U can choose the wrong magnetic order, or give one to a crystal that really has none."], "caution": "The crystal's structure or ground state is in some doubt; see the notes after the results.", "values": {"sites": {"Na1": {"Vzz_1e21_V_per_m2": -0.196, "asymmetry": 0.27, "Vzz_axis": "at right angles to c", "isotope": "23Na", "quadrupole_coupling_size_MHz": 0.494, "highest_NQR_line_MHz": 0.25}, "Na2": {"Vzz_1e21_V_per_m2": 0.65, "asymmetry": 0.67, "Vzz_axis": "at right angles to c", "isotope": "23Na", "quadrupole_coupling_size_MHz": 1.63, "highest_NQR_line_MHz": 0.876}, "Co": {"Vzz_1e21_V_per_m2": 3.39, "asymmetry": 0.0, "isotope": "59Co", "quadrupole_coupling_size_MHz": 34.4, "highest_NQR_line_MHz": 7.37}, "P": {"Vzz_1e21_V_per_m2": 6.35, "asymmetry": 0.29}, "O1": {"Vzz_1e21_V_per_m2": 12.9, "asymmetry": 0.35, "isotope": "17O", "quadrupole_coupling_size_MHz": 7.98, "highest_NQR_line_MHz": 2.34}, "O2": {"Vzz_1e21_V_per_m2": 7.73, "asymmetry": 0.09, "isotope": "17O", "quadrupole_coupling_size_MHz": 4.79, "highest_NQR_line_MHz": 1.43}, "O3": {"Vzz_1e21_V_per_m2": 8.49, "asymmetry": 0.26, "isotope": "17O", "quadrupole_coupling_size_MHz": 5.26, "highest_NQR_line_MHz": 1.56}}}, "structure": {"cell": {"a": 7.751, "c": 10.257}, "sites": [["Na", "4f", 0.1451, 0.1451, 0], ["Na", "4g", 0.3064, 0.6936, 0], ["Co", "4d", 0, 0.5, 0.25], ["P", "8j", 0.3616, 0.3616, 0.2083], ["O", "4e", 0, 0, 0.3478], ["O", "8j", 0.3627, 0.3627, 0.3548], ["O", "16k", 0.0803, 0.6935, 0.3561]], "relaxed_in": "r²SCAN+U (U = 2.3 eV on Co)", "starting_structure": "a calculated one from the Materials Project"}, "ground_state": {"method": "r²SCAN+U", "program": "dft", "energy_above_hull_meV_per_atom": 11, "magnetic_order": "antiferromagnetic"}, "notes_on_the_results": {"notes": ["The remaining notes are on the crystal's structure and ground state.", "The crystal lies 11 meV per atom above another structure of this formula, one built by analogy with a form of Na₂ZnP₂O₇, in space group P2_1/c.", "The electrons with a U may settle in several states, and this is the lowest that a search found in this cell."]}, "run_times": {"this_property": ["r²SCAN+U single point with electric field gradients (48 atoms, 64 k-points, spin-polarised): 80 s on 16 vCPUs (AMD EPYC)."]}}